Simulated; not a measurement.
{"formula": "Cs2CaHgCl6", "space_group": "Fm-3m", "property": "refractive index and optical absorption", "method": {"name": "r²SCAN+rVV10 by independent particles, moved to HSE06's gap, without excitons, local fields, phonons or spin–orbit coupling", "program": "dft", "known_error": "In our tests on 54 crystals with direct gaps over 1.2 eV, it missed the refractive index measured below the gap by 3% on average, while Abbe numbers were about a quarter too high, and absorption near the edge was often only half the measured."}, "notes": ["If p, d or f levels of Hg form a band edge, spin–orbit coupling mixes them, which can brighten a weak or forbidden transition, though not one that parity forbids.", "The onsets rest on HSE06's gap, which is too narrow in such halides, and leave out excitons, which lower a real edge and so take back part of that error. In our tests on five, that gap lay from 1.5 eV under the measured edge of absorption to 0.3 above it.", "The remaining notes are on the crystal's structure and ground state.", "The gap of a halide in r²SCAN+rVV10 is typically 25 to 35% too narrow, by our tests."], "values": {"refractive_index_at_long_wavelengths": 1.75, "electronic_permittivity": 3.07, "refractive_index_at_589_nm": 1.78, "abbe_number": 34, "onset_of_direct_absorption_at_1_per_μm_eV": 4.42, "onset_above_band_gap_eV": 0.37, "onset_of_direct_absorption_at_10_per_μm_eV": 4.8, "direct_absorption_at_589_nm_per_μm": 0, "efficiency_of_an_ideal_solar_cell_0.5_μm_thick_by_direct_absorption_percent": 0.0}, "structure": {"cell": {"a": 10.654}, "sites": [["Cs", "8c", 0.25, 0.25, 0.25], ["Ca", "4a", 0, 0, 0], ["Hg", "4b", 0.5, 0.5, 0.5], ["Cl", "24e", 0.2516, 0, 0]], "relaxed_in": "r²SCAN+rVV10", "starting_structure": "a calculated one from the Alexandria database"}, "ground_state": {"method": "r²SCAN+rVV10", "program": "dft", "energy_above_hull_meV_per_atom": 15, "magnetic_order": "none"}, "notes_on_the_results": {"notes": ["Every transition is moved up by 0.87 eV, which makes the least direct gap 4.33 eV, as in HSE06. The band gap in HSE06 is 4.05 eV, and without phonons nothing is absorbed between the two.", "The transition across r²SCAN+rVV10's least direct gap, at Γ, is forbidden or nearly so: its Kane energy 2|p|²/m is under 0.01 eV. The first transition at that point whose mean Kane energy is 1 eV or more lies 0.28 eV higher.", "Up to 11 eV, the mean ε₂, smoothed by 0.1 eV, has 6 peaks, of which the lowest in energy and the most prominent are 1.5 at 5.3 eV, 4.3 at 6.8 eV, 4.3 at 8.8 eV and 3.2 at 10.8 eV."]}, "run_times": {"this_property": ["HSE06 single point with band energies (10 atoms, 16 k-points, bands at 2 k-points): 19 s on 16 vCPUs (Intel Xeon).", "r²SCAN+rVV10 single point with independent-particle optics (10 atoms, 4×4×4 k-mesh, 104 bands, k·p interpolation between the k-points): 44 s on 4 vCPUs (Intel Xeon).", "r²SCAN+rVV10 single point with independent-particle optics (10 atoms, 4×4×4 k-mesh, 1 k-point for the optics, 28 empty bands): 29 s on 4 vCPUs (Intel Xeon).", "Together these used 9.9 vCPU-minutes."]}}